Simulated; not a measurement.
{"property": "how strain changes a point defect's energies", "host": "orthorhombic NiSi", "formula": "NiSi", "defect": "B on a site of Si", "symbol": "B_Si", "method": "Plane-wave PAW DFT, in a supercell of 96 sites with 4×4×4 k-points, Methfessel–Paxton smearing of 0.2 eV and the defect's own symmetry, at 0 K and without vibrations, dispersion or spin–orbit coupling. It started on that site and was rattled and relaxed, and no other site was searched. PBEsol relaxed the atoms to 0.005 eV/Å without strain, and to 0.01 at each strain of the series. r²SCAN and RPBE each moved the atoms again, without strain. Each method has its own lattice and elastic constants, and its cutoff's middle is 390 eV in PBEsol, 570 eV in r²SCAN and 390 eV in RPBE. Each relaxed cell was searched for lower electronic states of that symmetry. A strained one starts from the unstrained structure and magnetic order, so another form may come lower under strain. Dipoles come from the stress less the perfect supercell's, averaged over the defect's own symmetry.", "known_error": "On about 4×4×4 k-points the main method (PBEsol, or RPBE in Fe, Co and Ni) missed 63 measured volumes of solutes and vacancies in elemental metals by just over 25% of their mean size on average, with every clear sign right, which narrowly fails a mark that was set beforehand. It was worst in iron and for both vacancies that were checked, whose contractions came out about twice the measured ones. No compound was checked. The series' departures from straight lines depend on the k-mesh, and are unsure.", "definitions": "Strain and stress are positive in tension. The conventional cell's a lies along x and its b in the plane of x and y, and tensors are listed as xx, yy, zz, yz, xz and xy. The elastic dipole is minus the formation energy's slope in the strain, with the atoms' chemical potentials fixed. The relaxation volume is that energy's slope in the pressure, where 1 Å³ is 6.24 meV/GPa. It's the crystal's change of volume at a fixed number of sites. An atom's listed neighbours are only its nearest, and may leave out bonds that are over about a tenth longer. Under biaxial strain the crystal is a film on the named plane with a free face, and under uniaxial stress a bar along the named direction with free sides, both by linear elasticity.", "notes": ["In this host the slopes under biaxial strain or uniaxial stress depend on the k-mesh, and are rough. In four repeats on a finer k-mesh in this host, a slope under biaxial strain or uniaxial stress moved by 12 to 43% of its record's largest."], "host_crystal": {"space_group": "Pnma", "a_b_c_Å": {"PBEsol": [5.099, 3.359, 5.511], "r²SCAN": [5.111, 3.345, 5.568], "RPBE": [5.213, 3.378, 5.667]}, "volume_per_atom_Å3": {"PBEsol": 11.8, "r²SCAN": 11.9, "RPBE": 12.48}, "bulk_modulus_GPa": {"PBEsol": 182, "r²SCAN": 179, "RPBE": 156}, "elastic_constants_in_PBEsol_GPa": {"C11": 294, "C12": 178, "C13": 100, "C22": 244, "C23": 165, "C33": 246, "C44": 119, "C55": 142, "C66": 141}}, "structure_in_PBEsol": {"point_group_within_0.04_Å": "m", "in_words": "One B has 6 Ni at 2.06 to 2.29 Å, and lies on a site of Si, which in the perfect crystal has 6 neighbours at a mean 2.33 Å.", "nearest_atoms_Å": ["B 0.00 0.00 0.00", "Ni 1.56 0.00 -1.34", "Ni -0.94 -1.47 1.28", "Ni -0.94 1.47 1.28", "Ni -0.88 0.00 -2.07", "Ni 1.51 1.59 0.65", "Ni 1.51 -1.59 0.65"]}, "Bader_charges_and_volumes_in_PBEsol": "B -0.10 e and 8.9 Å³; the perfect host's Ni -0.57 e and 12.2 Å³; the perfect host's Si +0.57 e and 11.4 Å³", "elastic_dipole_eV": {"PBEsol": [-8.1, -10.5, -5.1, 0.0, 0.6, 0.0], "r²SCAN": [-8.2, -10.3, -5.0, 0.0, 0.8, 0.0], "RPBE": [-7.3, -9.7, -4.5, 0.0, 0.7, 0.0]}, "relaxation_volume_Å3": {"PBEsol": -6.2, "r²SCAN": -6.4, "RPBE": -6.8}, "slopes_of_the_formation_energy": {"meV_per_%_of_biaxial_strain": {"(0 0 1)": {"PBEsol": 131, "r²SCAN": 135, "RPBE": 126}}, "meV_per_%_of_strain_under_uniaxial_stress": {"[1 0 0]": {"PBEsol": 1, "r²SCAN": 6, "RPBE": -4}}}, "agreement_of_the_methods": "Each of the defect's volumes and slopes has 3 methods. Of the 2 that aren't close to zero, they agree on every sign, and their range is a median 8% of the largest size.", "series_in_PBEsol": {"hydrostatic_pressure": {"volume_change_%": [-1.5, 0.0, 1.5], "pressure_GPa": [2.82, 0.0, -2.63], "defect": {"change_in_formation_energy_meV": [-107, 0, 102], "mean_distance_from_B_to_its_6_nearest_Ni_Å": [2.195, 2.203, 2.209]}}, "biaxial_strain_on_(0 0 1)": {"strain_%": [-2.0, -1.0, 0.0, 1.0, 2.0], "stress_GPa": [-6.68, -3.2, 0.0, 2.91, 5.59], "volume_change_per_unit_strain": 0.92, "defect": {"change_in_formation_energy_meV": [-298, -141, 0, 120, 219], "mean_distance_from_B_to_its_6_nearest_Ni_Å": [2.188, 2.197, 2.203, 2.206, 2.209]}}, "uniaxial_stress_along_[1 0 0]": {"strain_%": [-1.0, 0.0, 1.0], "stress_GPa": [-1.74, 0.0, 1.46], "volume_change_per_unit_strain": 0.32, "defect": {"change_in_formation_energy_meV": [0, 0, 0], "mean_distance_from_B_to_its_6_nearest_Ni_Å": [2.203, 2.203, 2.202]}}}, "run_times": ["PBEsol relaxation, in the DFT code (96 atoms): 14 s on 32 vCPUs (AMD EPYC).", "PBEsol relaxation and search for lower states of the perfect supercell, in the DFT code (96 atoms): 40 s on 32 vCPUs (AMD EPYC).", "PBEsol relaxation and search for lower states, in the DFT code (96 atoms): 140 s on 32 vCPUs (AMD EPYC).", "PBEsol relaxations and searches for lower states under strain of the perfect supercell, in the DFT code, 3 runs (96 atoms): 86 to 167 s each on 32 vCPUs (AMD EPYC).", "PBEsol relaxations and searches for lower states under strain, in the DFT code, 3 runs (96 atoms): 225 to 406 s each on 32 vCPUs (AMD EPYC).", "r²SCAN relaxation and search for lower states of the perfect supercell, in the DFT code (96 atoms): 93 s on 32 vCPUs (AMD EPYC).", "r²SCAN relaxation and search for lower states, in the DFT code (96 atoms): 244 s on 32 vCPUs (AMD EPYC).", "RPBE relaxation and search for lower states of the perfect supercell, in the DFT code (96 atoms): 44 s on 32 vCPUs (AMD EPYC).", "RPBE relaxation and search for lower states, in the DFT code (96 atoms): 128 s on 32 vCPUs (AMD EPYC)."]}